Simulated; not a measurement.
{"title": "GeCl₃* + H* → GeCl₂* + HCl(g), at the two atoms of one dimer (Ge–GeCl₃ and Ge–H) on otherwise H-covered Si(001)-2×1", "sort": "elimination from an adsorbed fragment", "process": "epitaxy on Si from the vapour, or its doping, pretreatment or contamination", "equation": "GeCl₃* + H* → GeCl₂* + HCl(g)", "surface": "H-covered Si(001)-2×1: rows of dimers, eight to a cell. Each dangling bond bears H, except at the reacting site. The site is the two atoms of one dimer (Ge and Ge), of which the first bears GeCl₃ and the second H. In the equation, * marks a group on the surface.", "series": [{"series": "elimination from an adsorbed fragment, as the reaction changes (crystal: Si; face: (001)-2×1; cover of the other sites: H; site: the two atoms of one dimer; site's atoms: Ge and Ge)", "what_changes": "the reaction", "here": "GeCl₃* + H* → GeCl₂* + HCl(g), at the two atoms of one dimer (Ge–GeCl₃ and Ge–H)"}, {"series": "elimination from an adsorbed fragment, as the site's atoms change (reaction: GeCl₃* + H* → GeCl₂* + HCl(g); crystal: Si; face: (001)-2×1; cover of the other sites: H; site: the two atoms of one dimer)", "what_changes": "the site's atoms", "here": "at the two atoms of one dimer (Ge–GeCl₃ and Ge–H)"}, {"series": "elimination from an adsorbed fragment, as the face changes (reaction: GeCl₃* + H* → GeCl₂* + HCl(g); crystal: Si; cover of the other sites: H; site's atoms: Ge and Ge)", "what_changes": "the face", "here": "(001)-2×1, at the two atoms of one dimer (Ge–GeCl₃ and Ge–H)"}, {"series": "elimination from an adsorbed fragment, as the site changes (reaction: GeCl₃* + H* → GeCl₂* + HCl(g); crystal: Si; face: (001)-2×1; cover of the other sites: H; site's atoms: Ge and Ge)", "what_changes": "the site", "here": "at the two atoms of one dimer (Ge–GeCl₃ and Ge–H)"}], "method": {"slab": "The slab has 7 atomic layers, and was built at the bulk's r²SCAN+rVV10 lattice constants. Its lowest two layers are held, as is the underside's ending of H. The top's reconstruction and cover were chosen, and weren't tested against others. For this record DFT relaxed all but the 64 held atoms of the slab's 163 (Ge₃Si₁₁₀H₄₇Cl₃), in a periodic cell of 15.37 by 15.37 Å at 90° (2.36 nm²) that is 25 Å high. Any DFT that went into making the slab beforehand, as for its lattice constants, was done in our DFT code, another plane-wave PAW code.", "dft": "Plane-wave PAW DFT in VASP 6.6.1, with a cutoff of 500 eV, the single k-point (0.25, 0.25), Gaussian smearing of 0.02 eV and a dipole correction. Each gas is one molecule in a box, at the same cutoff. The PAW datasets are VASP's Cl_h, Ge_d, H_GW and Si, whose projectors are applied in real space on slabs. Structures were converged on r²SCAN+rVV10's own forces, to 0.03 eV/Å unless a doubt says otherwise, by our optimiser, in which a learned potential only chooses the next point, or for some of this step's minima by a preconditioned L-BFGS on DFT's forces alone. Each energy is then a single point from a fresh start, with its total moment held at a whole number. Where a closed shell on a slab had orbitals that polarise easily, or a narrow gap, a start with opposed moments was tried too, and a triplet if that won, if the gap was narrow or, in r²SCAN+rVV10, if one atom had filled and empty levels close together. A molecule with a small gap was tried at other total moments. Other methods began from r²SCAN+rVV10's moments, and on a slab kept an open shell's total. The lowest state is given, and that search can miss a lower one. The values in HSE06-D3(BJ), rev-vdW-DF2 and RPBE are such single points on r²SCAN+rVV10's structures, and not those methods' own minima or saddles. RPBE has no dispersion term, so can put a state that dispersion binds, as it does a large adsorbed molecule, far too high. Short launches in RPBE start each run, seed its spins, and print the charges of r²SCAN+rVV10's orbitals, which they then hold still. Their energies and forces, of which VASP can warn, aren't used.", "search": "Paths were searched with the potential PET-MAD (PET-MAD-S 1.6, learned from r²SCAN without spin), with D3(BJ) added. From 6 choices of reacting atoms it relaxed 96 poses with the bonds half made, tried to climb from 5 of them to saddles, and drove the bonds from 10 other starts, and found 11 paths, repeats included. The choices were of these sorts: the group's Cl leaves with the other site's H; the group's Cl leaves with the other site's H, and its Ge atom bonds to that site. 2 of the lowest paths were then tried in DFT. The record gives one that runs downhill from the gas if there is one, and otherwise the lowest, preferring those without side reactions. Each saddle has a negative curvature in DFT, and was followed down on both sides. A lower path, or another reaction altogether, may exist.", "zero_point_terms": "They are harmonic, from the vibrations of 9 atoms at and around the reacting bonds, with all the others held. Each is for r²SCAN+rVV10's own states, and needn't suit a method whose value is between others. DFT's are from central differences of 0.03 Å, which soften the turning of an X–H, so that a free H₂'s or HF's reads up to about 200i cm⁻¹. "}, "known_errors": ["This sort of step hasn't been checked against measurements. Where 17 of our saddles' energies from the gas were set against experiments, mostly for small molecules on silicon and metals, r²SCAN+rVV10 was off by 0.38 eV on average (70% of their mean size), and too low in 16. On the same structures the error was 0.30 eV (55%) in rev-vdW-DF2, 0.28 eV (51%) in RPBE. These checks, and any counts of repeated searches, are from calculations in our DFT code, another code. On our DFT code's structures for 81 cases, VASP's barriers and energies differed from that code's by a mean 0.016 eV in r²SCAN+rVV10 (1.4% of their mean size), by 0.009 eV or less in HSE06-D3(BJ) and RPBE (under 1%), and by 0.031 eV in rev-vdW-DF2 (3%). In the 38 quickest of 64 cases that were repeated whole, r²SCAN+rVV10's values differed by a median 0.013 eV (1%). But three of those searches ended with another path or site, and had values up to fourfold, or 1.5 eV, apart.", "In 94 random steps of this kind, a second search with two to four times the tries found a path more than 0.1 eV lower, or one with no barrier, in 6, where barriers averaged 1.0 eV. Six slower ones hadn't ended, and neither search can find a mechanism that wasn't among its routes.", "In our DFT code, a finer k-mesh moved barriers and reaction energies by under 0.01 eV on average (under 1%), and by 0.17 eV at most.", "Energies are electronic ones, extrapolated to no smearing, with no zero-point, thermal or entropy terms and no spin–orbit coupling. They hold for this slab and coverage, and the slab's size wasn't varied for this case."], "doubts": ["Some of these results are doubtful; see the notes after them."], "reacting_bonds": {"site_and_mechanism": "the group's Cl leaves with the other site's H, and its Ge atom bonds to that site", "bonds_to_form": ["Cl161–H159", "Ge160–Ge12"], "bonds_to_break": ["Ge160–Cl161", "Ge12–H159"]}, "outcome": "One saddle was found on the path.", "values": [{"quantity": "barrier, for a part of the step", "definition": "The energy of the saddle less that of the surface before the step.", "eV": {"r²SCAN+rVV10": 2.6, "HSE06-D3(BJ)": 2.59, "rev-vdW-DF2": 2.09, "RPBE": 1.96}, "agreement": "The slab's 3 methods with dispersion span 0.51 eV, or 20% of r²SCAN+rVV10's value.", "zero_point_term_to_add_eV": {"r²SCAN+rVV10": -0.06}}, {"quantity": "reverse barrier, for a part of the step, with further reactions", "definition": "The energy of the saddle less that of the path's end. It isn't that of the equation as written, since other bonds have changed too (in the path's end, Ge11–Ge160 parted).", "eV": {"r²SCAN+rVV10": 1.22, "HSE06-D3(BJ)": 1.26, "rev-vdW-DF2": 1.01, "RPBE": 0.94}, "agreement": "The slab's 3 methods with dispersion span 0.25 eV, or 20% of r²SCAN+rVV10's value.", "zero_point_term_to_add_eV": {"r²SCAN+rVV10": -0.01}}, {"quantity": "reaction energy, with further reactions", "definition": "The energy of the products apart less that of the surface before the step. It's negative where the step releases energy. The surface after was relaxed from this path's end, and may not be in its lowest form. It isn't that of the equation as written, since other bonds have changed too (in the surface after the step, Ge11–Ge160 parted).", "eV": {"r²SCAN+rVV10": 1.61, "HSE06-D3(BJ)": 1.6, "rev-vdW-DF2": 1.29, "RPBE": 0.88}, "agreement": "The slab's 3 methods with dispersion agree on the sign, and span 0.32 eV, or 20% of r²SCAN+rVV10's value. RPBE, without dispersion, has the same sign as r²SCAN+rVV10.", "zero_point_term_to_add_eV": {"r²SCAN+rVV10": -0.06}}, {"quantity": "reaction energy before anything leaves, with further reactions", "definition": "The energy of the path's end less that of the surface before the step. It isn't that of the equation as written, since other bonds have changed too (in the path's end, Ge11–Ge160 parted).", "eV": {"r²SCAN+rVV10": 1.38, "HSE06-D3(BJ)": 1.33, "rev-vdW-DF2": 1.08, "RPBE": 1.02}, "agreement": "The slab's 3 methods with dispersion agree on the sign, and span 0.30 eV, or 22% of r²SCAN+rVV10's value. RPBE, without dispersion, has the same sign as r²SCAN+rVV10.", "zero_point_term_to_add_eV": {"r²SCAN+rVV10": -0.05}}, {"quantity": "desorption energy of what leaves, with further reactions", "definition": "The energy of the products apart less that of the path's end. It includes the surface's relaxation afterwards, and no barrier to it was searched for. It isn't that of the equation as written, since other bonds have changed too (in the surface after the step, Ge11–Ge160 parted; in the path's end, Ge11–Ge160 parted).", "eV": {"r²SCAN+rVV10": 0.23, "HSE06-D3(BJ)": 0.26, "rev-vdW-DF2": 0.22, "RPBE": -0.15}, "agreement": "The slab's 3 methods with dispersion agree on the sign, and span 0.04 eV, or 17% of r²SCAN+rVV10's value. RPBE, without dispersion, has the opposite sign to r²SCAN+rVV10.", "zero_point_term_to_add_eV": {"r²SCAN+rVV10": -0.01}}], "notes": ["Where two minima follow each other on the path, the saddle between them wasn't located. They can differ in conformation or in bonding.", "The first search's path had its top at +2.60 eV from the surface before the step in r²SCAN+rVV10, and a saddle at which none of the step's bonds was clearly changing. So the search was repeated from another seed. That gave a path whose saddles and end reach +2.41 eV, and whose last energy, with any further reactions, is +2.59 eV. It was less sound or not clearly better, so this record gives the first. The first's last energy is +1.61 eV.", "No rate is given, since the barrier or the vibrations that were calculated don't support one.", "HSE06-D3(BJ)'s exact exchange is on VASP's coarser grid (PRECFOCK = Fast). "], "states": {"about": "All of these are r²SCAN+rVV10's, unless a key names another method. An atom's number is its place in the cell, and a bonded neighbour is any atom within about 1.3 times the sum of the covalent radii, which at a saddle can be a mere contact. Energies count from the surface before the step, with any arriving gas far away. An imaginary wavenumber is from DFT's curvature along a direction that the optimiser's model gave, so its size is roughly a lower limit. Stiff vibrations are the harmonic ones above 1300 cm⁻¹, of the atoms around the reacting bonds alone. A slab's gap and edges are those of the whole thin slab at its k-points, surface states and underside included, so they aren't the material's own. Those points omit Γ, so they can overstate even the slab's gap, and serve only to compare states. Where a molecule has no bound empty level, its LUMO is a state of its box. The dipole is the whole cell's, and is positive where its positive end is on top. Bader's charges are left out where their basins were doubtful, and on a slab with covalent bonds between like atoms, where their signs can mislead. Hirshfeld's are on another scale, and are usually several times smaller. ", "in_order": [{"state": "the surface before the step", "is": "a minimum", "energy_eV": 0.0, "lengths_Å": {"Cl161–H159": 5.74, "Ge160–Ge12": 4.16, "Ge160–Cl161": 2.17, "Ge12–H159": 1.53}, "stiff_vibrations_per_cm": [2080], "bonded_neighbours_Å": {"Ge12": "H159 1.53, Si28 2.39, Si24 2.39, Ge11 2.50", "H159": "Ge12 1.53", "Ge160": "Cl162 2.15, Cl161 2.17, Cl163 2.17, Ge11 2.43", "Cl161": "Ge160 2.17"}, "hirshfeld_charges_e": {"Ge12": 0.07, "H159": -0.05, "Ge160": 0.3, "Cl161": -0.11}, "gap_eV": {"r²SCAN+rVV10": 1.99, "HSE06-D3(BJ)": 2.42}, "band_edges_from_the_vacuum_eV": {"r²SCAN+rVV10": {"highest_filled": -5.71, "lowest_empty": -3.73}, "HSE06-D3(BJ)": {"highest_filled": -5.96, "lowest_empty": -3.54}}, "dipole_e_Å": -0.22}, {"state": "the path's start", "is": "a minimum", "energy_eV": 0.0, "lengths_Å": {"Cl161–H159": 3.63, "Ge160–Ge12": 4.15, "Ge160–Cl161": 2.15, "Ge12–H159": 1.53}}, {"state": "intermediate 1", "is": "a minimum", "energy_eV": 2.34, "lengths_Å": {"Cl161–H159": 1.32, "Ge160–Ge12": 3.88, "Ge160–Cl161": 6.2, "Ge12–H159": 2.32}}, {"state": "the saddle", "is": "a saddle", "energy_eV": 2.6, "lengths_Å": {"Cl161–H159": 1.31, "Ge160–Ge12": 3.59, "Ge160–Cl161": 5.29, "Ge12–H159": 2.35}, "angles_deg": {"Ge160–Cl161–H159": 36, "Ge12–H159–Cl161": 164, "Cl161–Ge160–Ge12": 43, "H159–Ge12–Ge160": 90}, "stiff_vibrations_per_cm": [2398], "bonded_neighbours_Å": {"Ge12": "Si24 2.44, Si28 2.45, Ge11 2.51", "H159": "Cl161 1.31", "Ge160": "Cl163 2.19, Cl162 2.22, Ge11 2.82", "Cl161": "H159 1.31"}, "hirshfeld_charges_e": {"Ge12": -0.04, "H159": 0.04, "Ge160": 0.29, "Cl161": -0.11}, "gap_eV": {"r²SCAN+rVV10": 0.51, "HSE06-D3(BJ)": 0.87}, "dipole_e_Å": -0.2}, {"state": "the path's end", "is": "a minimum", "energy_eV": 1.38, "lengths_Å": {"Cl161–H159": 1.29, "Ge160–Ge12": 2.59, "Ge160–Cl161": 3.15, "Ge12–H159": 2.84}, "stiff_vibrations_per_cm": [2815], "bonded_neighbours_Å": {"Ge12": "Si28 2.41, Si24 2.41, Ge11 2.50, Ge160 2.59", "H159": "Cl161 1.29", "Ge160": "Cl163 2.21, Cl162 2.72, Ge12 2.59", "Cl161": "H159 1.29"}, "hirshfeld_charges_e": {"Ge12": -0.07, "H159": 0.09, "Ge160": 0.2, "Cl161": -0.01}, "gap_eV": {"r²SCAN+rVV10": 1.91, "HSE06-D3(BJ)": 2.33}, "dipole_e_Å": -0.11, "other_bonds_since_the_reactants": "Ge11–Cl162 formed, and Ge11–Ge160 parted"}, {"state": "the surface after the step", "is": "a minimum", "lengths_Å": {"Ge160–Ge12": 2.58}, "bonded_neighbours_Å": {"Ge12": "Si28 2.40, Si24 2.41, Ge11 2.50, Ge160 2.58", "Ge160": "Cl163 2.21, Cl162 2.62, Ge12 2.58"}, "hirshfeld_charges_e": {"Ge12": -0.05, "Ge160": 0.21}, "gap_eV": {"r²SCAN+rVV10": 1.9, "HSE06-D3(BJ)": 2.32}, "band_edges_from_the_vacuum_eV": {"r²SCAN+rVV10": {"highest_filled": -5.52, "lowest_empty": -3.62}, "HSE06-D3(BJ)": {"highest_filled": -5.75, "lowest_empty": -3.44}}, "dipole_e_Å": -0.08, "other_bonds_since_the_reactants": "Ge11–Cl162 formed, and Ge11–Ge160 parted"}, {"state": "the leaving gas", "is": "a molecule of HCl", "lengths_Å": {"Cl161–H159": 1.28}, "stiff_vibrations_per_cm": [2970], "bonded_neighbours_Å": {"H159": "Cl161 1.28", "Cl161": "H159 1.28"}, "hirshfeld_charges_e": {"H159": 0.11, "Cl161": -0.11}, "homo_lumo_gap_eV": {"r²SCAN+rVV10": 7.8, "HSE06-D3(BJ)": 8.31}}]}, "structures": {"about": "Positions in Å of the reacting groups and the atoms that hold them, with the vacuum along +z. The slab is periodic in its plane, so two bonded atoms may be printed a cell apart. The minima and saddles are r²SCAN+rVV10's.", "the path's start": "Ge11 8.40 7.69 14.94; Ge12 10.89 7.69 15.03; Si24 11.43 5.73 13.76; Si28 11.43 9.64 13.76; H159 11.39 7.69 16.48; Ge160 7.30 7.75 17.10; Cl161 8.61 7.93 18.80; Cl162 5.92 9.43 17.23; Cl163 6.06 6.01 17.47", "the saddle": "Ge11 8.72 7.69 14.66; Ge12 11.15 7.68 15.28; Si24 11.44 5.77 13.78; Si28 11.42 9.60 13.77; H159 12.44 8.65 16.98; Ge160 8.29 7.63 17.45; Cl161 13.27 9.41 17.66; Cl162 6.35 6.60 17.12; Cl163 9.42 6.01 18.40", "the path's end": "Ge11 8.47 7.68 14.81; Ge12 10.96 7.70 15.11; Si24 11.45 5.74 13.79; Si28 11.43 9.63 13.75; H159 13.19 8.85 16.45; Ge160 10.46 8.13 17.62; Cl161 13.40 9.28 17.65; Cl162 7.85 7.66 17.01; Cl163 10.88 6.07 18.32"}, "notes_on_the_results": {"doubts": ["Ge12–H159 and Ge160–Cl161 parted between the path's start and intermediate 1, where no saddle was located, so the saddles given are those of other parts of the step.", "Intermediate 1 lies 2.34 eV above the path's start. No path up to it was converged, so a higher saddle may lie there.", "By the path's end, Ge11–Ge160 parted too. The equation doesn't show that, and the energies include it.", "Another proposed path, which might be lower, came to nothing in DFT. It reacted in another way first.", "At the saddle none of the step's own bonds is clearly forming or breaking: each is either well beyond a bond's length or little changed by the unstable mode, in which Ge160 moves most. So it's either a very loose saddle or that of another motion on the way, such as a group's turning. Values that rest on it are this path's, and a better path may lie lower."]}, "run_times": ["relaxations with the learned potential PET-MAD and D3(BJ) (163 atoms): 35 s on 8 vCPUs (AMD EPYC).", "search for the step's paths with the learned potential PET-MAD and D3(BJ), 2 runs (163 atoms): 5,376 to 5,466 s each on 16 vCPUs (AMD EPYC).", "r²SCAN+rVV10 relaxation in VASP, with the learned potential PET-MAD choosing the steps, 3 runs (161 to 163 atoms): 684 to 2,346 s each on 32 vCPUs (AMD EPYC).", "r²SCAN+rVV10 single point in VASP, after a rough start in RPBE, 12 runs (161 to 163 atoms): 471 to 5,491 s each on 32 vCPUs (AMD EPYC, Intel Xeon).", "r²SCAN+rVV10 search for saddles and their ends in VASP, with the learned potential PET-MAD choosing the steps, 2 runs (163 atoms): 71,134 to 81,947 s each on 32 vCPUs (AMD EPYC).", "r²SCAN+rVV10 relaxation of a molecule in VASP, with the learned potential PET-MAD choosing the steps, 2 runs (2 atoms): 60 to 62 s each on 8 vCPUs (AMD EPYC).", "r²SCAN+rVV10 single point of a molecule in VASP, after a rough start in RPBE, 2 runs (2 atoms): 92 to 125 s each on 8 vCPUs (AMD EPYC).", "rev-vdW-DF2 single point of a molecule in VASP, after a rough start in RPBE, 2 runs (2 atoms): 27 to 32 s each on 8 vCPUs (AMD EPYC, Intel Xeon).", "RPBE single point of a molecule in VASP, after a rough start in RPBE, 2 runs (2 atoms): 16 to 18 s each on 8 vCPUs (AMD EPYC, Intel Xeon).", "HSE06-D3(BJ) single point of a molecule in VASP, after a rough start in RPBE, 2 runs (2 atoms): 22 to 25 s each on 8 vCPUs (AMD EPYC, Intel Xeon).", "rev-vdW-DF2 single point in VASP, after a rough start in RPBE, 5 runs (161 to 163 atoms): 527 to 1,382 s each on 16 vCPUs (AMD EPYC, Intel Xeon).", "RPBE single point in VASP, after a rough start in RPBE, 5 runs (161 to 163 atoms): 377 to 1,089 s each on 16 vCPUs (AMD EPYC, Intel Xeon).", "HSE06-D3(BJ) single point in VASP, after a rough start in RPBE, 5 runs (161 to 163 atoms): 1,862 to 9,387 s each on 32 vCPUs (AMD EPYC, Intel Xeon).", "r²SCAN+rVV10 force constants by finite differences in VASP, 5 runs (161 to 163 atoms): 7,690 to 12,681 s each on 32 vCPUs (AMD EPYC, Intel Xeon).", "r²SCAN+rVV10 force constants by finite differences in VASP, 2 runs (2 atoms): 267 to 392 s each on 8 vCPUs (AMD EPYC).", "search for the lowest product with the learned potential PET-MAD and D3(BJ) (163 atoms): 423 s on 16 vCPUs (AMD EPYC 9755).", "r²SCAN+rVV10 relaxation in VASP, by a preconditioned L-BFGS (161 atoms): 1,291 s on 32 vCPUs (Intel Xeon)."]}